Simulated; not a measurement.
{"formula": "Ta2Ru3Sn2", "space_group": "R3m", "property": "lattice thermal conductivity", "of": {"temperature_K": 300}, "method": {"name": "the phonons' Boltzmann equation with three-phonon, four-phonon and isotope scattering, and wave-like tunnelling between branches, on forces from r²SCAN", "program": "The DFT code, phono3py 4.13 and FourPhonon 1.3, with our own scripts for the force constants", "known_error": "In our test of r²SCAN near 300 K on 44 crystals that are bonded in three dimensions, it lay typically 13% above single crystals' measured values and 50% above polycrystals', and one in ten was off by a factor of 2."}, "notes": ["The conductivity is a mean over directions, for the perfect lattice as it is at 0 K, whether or not that survives to this temperature.", "The force constants were fitted to the forces in 178 randomly displaced supercells, with Born charges found by perturbation theory with r²SCAN.", "The strongest bonds set the cubic forces' share, which says little of a loosely held atom.", "The carriers' medians are weighted by the heat that each mode carries, and that of the free path needn't be the product of the other two. These medians follow whichever modes still carry the heat, so more scattering can raise them.", "Branches are counted from the lowest at each wavevector.", "The phonons' mesh has 1,521 wavevectors, and a listed mode's share of the heat is that of all its equivalent wavevectors together. The modes nearest Γ also stand for the longer waves that the mesh misses, so their shares, and those of the lowest frequencies, depend on the mesh.", "Tunnelling between branches is in the conductivity, and is left out of the shares of the heat and of the medians.", "The grains' walls are taken to scatter every phonon. The values by axis within one grain include tunnelling.", "The crystal is taken as perfectly ordered, and any mixing of its elements on one kind of site, as in a solid solution, would usually lower the conductivity, and greatly if their masses differ widely.", "An element's sites are numbered in the order in which the structure lists them.", "Wavevectors q are in the reciprocal axes of the conventional cell.", "The values leave out spin–orbit coupling.", "The remaining notes are on the crystal's structure and ground state.", "In an intermetallic compound, boride, carbide or silicide of a transition metal, the gap in r²SCAN can be too wide as well as too narrow."], "structure": {"cell": {"a": 4.431, "c": 21.524}, "sites": [["Ta", "3a", 0, 0, 0], ["Ta", "3a", 0, 0, 0.4939], ["Ru", "3a", 0, 0, 0.1239], ["Ru", "3a", 0, 0, 0.6198], ["Ru", "3a", 0, 0, 0.8724], ["Sn", "3a", 0, 0, 0.254], ["Sn", "3a", 0, 0, 0.743]], "relaxed_in": "r²SCAN", "starting_structure": "a calculated one from the Open Quantum Materials Database"}, "values": {"conductivity_W_per_m_K": 10, "conductivity_by_axis_W_per_m_K": {"a": 10, "b": 10, "c": 10}, "isotopically_pure_conductivity_W_per_m_K": 11, "conductivity_in_100_nm_grains_W_per_m_K": 6.2, "conductivity_by_axis_within_one_100_nm_grain_W_per_m_K": {"a": 6.3, "b": 6.3, "c": 6.1}, "frequency_below_which_heat_is_carried_in_100_nm_grains_cm-1": {"50%": 86, "90%": 168}, "percent_of_heat_by_the_lowest_three_branches_in_100_nm_grains": 59, "lattice_thermal_diffusivity_mm2_per_s": 4.7, "isochoric_heat_capacity_MJ_per_m3_K": 2.24, "heat_carriers": {"median_free_path_nm": 53, "median_speed_km_per_s": 2.6, "median_lifetime_ps": 17, "percent_of_heat_capacity_that_carries_half_the_heat": 1.4}, "frequency_below_which_heat_is_carried_cm-1": {"50%": 66, "90%": 149}, "percent_of_heat_by_frequency_cm-1": {"0 to 20": 6, "20 to 40": 19, "40 to 60": 18, "60 to 80": 19, "80 to 100": 12, "100 to 120": 9, "120 to 140": 5, "140 to 160": 4, "160 to 180": 3, "over 180": 5}, "percent_of_heat_by_branch": {"1": 21, "2": 25, "3": 26, "4": 5, "5": 7, "6": 3, "7 to 21": 13}, "modes_that_carry_the_most_heat": [{"branch": 3, "at": "q = (1/13, 0, 0)", "equivalent_wavevectors": 6, "frequency_cm-1": 36, "speed_km_per_s": 5.3, "lifetime_ps": 69, "percent_of_heat": 4.9}, {"branch": 3, "at": "q = (1/13, 0, 1/3)", "equivalent_wavevectors": 6, "frequency_cm-1": 44, "speed_km_per_s": 5.2, "lifetime_ps": 54, "percent_of_heat": 2.9}, {"branch": 3, "at": "q = (0, 1/13, 1/3)", "equivalent_wavevectors": 6, "frequency_cm-1": 44, "speed_km_per_s": 5.1, "lifetime_ps": 46, "percent_of_heat": 2.5}, {"branch": 2, "at": "q = (1/13, 0, 0)", "equivalent_wavevectors": 6, "frequency_cm-1": 19, "speed_km_per_s": 2.9, "lifetime_ps": 120, "percent_of_heat": 2.4}, {"branch": 1, "at": "q = (1/13, 0, 0)", "equivalent_wavevectors": 6, "frequency_cm-1": 19, "speed_km_per_s": 2.8, "lifetime_ps": 110, "percent_of_heat": 2.1}, {"branch": 3, "at": "q = (0, 0, 1/3)", "equivalent_wavevectors": 2, "frequency_cm-1": 28, "speed_km_per_s": 5.3, "lifetime_ps": 100, "percent_of_heat": 1.8}, {"branch": 3, "at": "q = (1/13, 1/13, 1/3)", "equivalent_wavevectors": 12, "frequency_cm-1": 66, "speed_km_per_s": 4.9, "lifetime_ps": 22, "percent_of_heat": 1.8}, {"branch": 1, "at": "q = (0, 1/13, 1/3)", "equivalent_wavevectors": 6, "frequency_cm-1": 24, "speed_km_per_s": 2.8, "lifetime_ps": 100, "percent_of_heat": 1.6}], "heat_capacity_weighted_anharmonic_linewidth_percent_of_frequency": 0.56, "cubic_forces_at_classical_thermal_displacements_percent_of_harmonic": 12, "four_phonon_percent_of_heat_carrying_phonons_scattering": 2, "tunnelling_percent_of_conductivity": 1}, "ground_state": {"method": "r²SCAN", "program": "dft", "energy_above_hull_meV_per_atom": 0, "magnetic_order": "none"}, "notes_on_the_results": {"notes": ["The conductivity would be 2% higher without four-phonon scattering, and 1% lower in the relaxation-time approximation.", "Our own correction for the longest sound waves, which phono3py's mesh samples poorly, gives 10% of the conductivity.", "By the fitted force constants, the lowest optical mode at Γ is 110 cm⁻¹, moving the atoms mostly perpendicular to c, with 59% of its kinetic energy on Ta (36% on Ta2 and 23% on Ta1), 21% on Ru (14% on Ru2) and 20% on Sn (12% on Sn1); and the lowest mode of the waves that double the cell, at q = (0, 0, 3/2), is 57 cm⁻¹, moving the atoms mostly perpendicular to c, with 42% of its kinetic energy on Ru (17% on Ru3 and 13% on Ru2), 35% on Ta (32% on Ta2) and 23% on Sn (17% on Sn1). A mode can be low because its atoms are heavy, so these shares needn't show which atom is held most loosely.", "A separate calculation of its harmonic spectrum, by frozen waves, found no imaginary mode at its own wavevectors."]}, "run_times": {"this_property": ["Drawing of randomly displaced supercells: 2 s on 4 vCPUs (AMD EPYC).", "r²SCAN single point, 156 runs: from 14 s (21 atoms, 16 k-points) to 39 s (28 atoms, 18 k-points) on 4 vCPUs (AMD EPYC), summing to 72 min.", "r²SCAN single point, 26 runs: from 11 s (28 atoms, 24 k-points) to 21 s (35 atoms, 3×3×3 k-mesh) on 16 vCPUs (AMD EPYC), summing to 6.6 min.", "r²SCAN DFPT permittivity and Born charges with their ground state (7 atoms, 196 k-points, further k-points of its own for the field's response): 20 s on 16 vCPUs (AMD EPYC).", "phono3py and FourPhonon, phonon Boltzmann transport with three-phonon scattering and randomly sampled four-phonon processes, after a fit of force constants to given forces (7 atoms, 1,521 three-phonon q-points): 3.7 min on 16 vCPUs (Intel Xeon).", "Together these used 7.6 vCPU-hours."]}}